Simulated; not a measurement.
{"material": "amorphous Nb₀.₈Ti₀.₂O₂.₄ on monolayer WS₂", "family": "amorphous insulators on monolayer channels", "design": {"channel": "WS2", "host": "Nb", "guest": "Ti", "share": 0.2, "nitrogen": 0}, "what": "one periodic stack of amorphous Nb₀.₈Ti₀.₂O₂.₄ and monolayer WS₂, with two interfaces", "formula": "Nb24Ti6W12H8O76S24", "method": "A stack is periodic, with one perfect trigonal prismatic sheet of 12 formula units between the two faces of a film of the insulator. The film was melted and quenched alone by the learned potential PET-MAD, with every mass set to 25 u, and four hydrogens on each face, which extra anions balance (two H₂O in an oxide). Restraints kept it within 21 Å, the anions apart, and each hydrogen on an anion near its face. That potential, with D3's dispersion, laid the sheet on the film and set the stack's height. Then r²SCAN+rVV10 relaxed its atoms for up to about eight steps at Γ, and r²SCAN at one other k-point lined up the sheet and the film's middle by the potentials at their atoms. The insulator's edges are medians over 6 cells of the glass alone, which PET-MAD quenched and r²SCAN relaxed. They are from PBE0 with 1/ε∞ of exact exchange, in one snapshot of PET-MAD's zero-point and 300 K vibrations. The sheet is cut from the 2H crystal, as r²SCAN+rVV10 relaxes that. Its edges are the free sheet's in HSE06, each moved as spin–orbit coupling moves r²SCAN's. The code is our DFT code, but for the crystal, the spin–orbit shifts and the glass's ε∞, which are VASP's.", "check_against_measurements": {"summary": "This method failed its check, against 20 barriers for holes by photoemission on MoS₂ and WS₂ of one or more layers. A change of insulator was 1.31 eV off (root mean square), where 0.5 was allowed and predicting no change gives 1.28. The values were 1.0 eV off, and the worst, one each of TiO₂ and ZnO, 2.5 eV. Three changes of channel on silica were 0.95 eV off, against 0.57. Six conduction edges by internal photoemission were from 0.4 eV too low to 1.4 eV too high. These figures are from before hydrogen was tethered to the anions in the melt. The channel's gap, which the barrier for electrons subtracts, is unchecked, as are the density, the permittivity and the bonds.", "properties": {}}, "caveats": ["The barriers rest on the dipoles of the film's faces, which the potential and the assumed amount of hydrogen set, and the standard errors leave that out. The potential feels no long-range field, and nothing keeps a film unpolarised. So a stack's barriers are for the film's middle, between faces whose own can differ by 2 eV. An insulator that is grown on a sheet may meet it quite differently, and its screening of the sheet's gap isn't included.", "A stack has a gap if r²SCAN gives it over 0.3 eV at its one k-point. The others are averaged in, and the mean is unsound if they are the majority.", "By our own rule, a cell is partly crystallised if its cations' strongest Bragg peak is over half a perfect crystal's. Glassy ones have 0.15 to 0.4 of it, and some lie between.", "The hybrid's gaps of these glasses can miss those of real films by about 2 eV either way. Silica's is 9.9 eV against a measured 8.9 (Afanas'ev and Stesmans, 2000).", "The quick quench leaves defects in some films, such as molecules of water, or silicon with under four anions."], "this_stack": {"electron_barrier_ev": 0.326, "hole_barrier_ev": 2.879, "r2scan_gap_at_one_k_point_ev": 1.695}, "mean_of_all_stacks": {"electron_barrier_ev": -0.095, "hole_barrier_ev": 3.3, "percent_with_a_gap": 100.0}, "partly_crystallised": false, "strongest_bragg_peak_of_the_cations": 0.214, "closest_pair_across_without_hydrogen": {"atoms": "S–O", "angstrom": 2.99}, "hydrogens_on_no_anion": 0, "oxygens_with_two_or_more_hydrogens": 1, "quench_ps": 14.4, "structure_from_learned_potential": {"lattice_angstrom": [[10.97, 0.0, 0.0], [-5.485, 9.5, 0.0], [0.0, 0.0, 23.89]], "sites_fractional": [["W", 0.2066, 0.664, 0.061], ["S", 0.8725, 0.3308, 0.9951], ["S", 0.8735, 0.3319, 0.1258], ["W", 0.3725, 0.9966, 0.0611], ["S", 0.0407, 0.6645, 0.9957], ["S", 0.0391, 0.6642, 0.1261], ["W", 0.2052, 0.1632, 0.0595], ["S", 0.8747, 0.8319, 0.9942], ["S", 0.8718, 0.8301, 0.1252], ["W", 0.3727, 0.4975, 0.059], ["S", 0.0388, 0.1642, 0.9945], ["S", 0.0401, 0.1646, 0.1256], ["W", 0.5406, 0.8308, 0.061], ["S", 0.2056, 0.4987, 0.9946], ["S", 0.2078, 0.4975, 0.1255], ["W", 0.5403, 0.331, 0.0589], ["S", 0.2068, 0.9959, 0.995], ["S", 0.2056, 0.9978, 0.1257], ["W", 0.707, 0.664, 0.0587], ["S", 0.3727, 0.3303, 0.9936], ["S", 0.3737, 0.3308, 0.1233], ["W", 0.8731, 0.9976, 0.0602], ["S", 0.5393, 0.6654, 0.994], ["S", 0.541, 0.6622, 0.1238], ["W", 0.7071, 0.1641, 0.0608], ["S", 0.3747, 0.8311, 0.9968], ["S", 0.3729, 0.8301, 0.1264], ["W", 0.8727, 0.4976, 0.0602], ["S", 0.5396, 0.1618, 0.9954], ["S", 0.5397, 0.1654, 0.1255], ["W", 0.0394, 0.8308, 0.0605], ["S", 0.7075, 0.4971, 0.9936], ["S", 0.705, 0.4974, 0.1246], ["W", 0.0399, 0.3309, 0.0603], ["S", 0.7057, 0.9974, 0.9953], ["S", 0.7069, 0.9977, 0.1262], ["O", 0.4377, 0.665, 0.2292], ["Nb", 0.7576, 0.0298, 0.3638], ["O", 0.004, 0.1712, 0.6477], ["O", 0.8298, 0.2494, 0.3874], ["O", 0.7615, 0.6308, 0.4276], ["Ti", 0.9398, 0.7348, 0.6771], ["Nb", 0.938, 0.6193, 0.8013], ["O", 0.8131, 0.8909, 0.3927], ["O", 0.0722, 0.6377, 0.515], ["O", 0.6058, 0.1623, 0.7802], ["Nb", 0.9178, 0.6432, 0.4761], ["O", 0.5382, 0.6714, 0.4273], ["O", 0.7257, 0.9863, 0.7322], ["O", 0.1921, 0.2931, 0.5541], ["O", 0.2982, 0.3562, 0.3653], ["O", 0.518, 0.9425, 0.244], ["O", 0.0167, 0.3229, 0.4723], ["O", 0.5208, 0.8797, 0.6686], ["O", 0.6003, 0.1699, 0.4783], ["Ti", 0.5548, 0.289, 0.7975], ["O", 0.7957, 0.6504, 0.318], ["O", 0.5816, 0.6676, 0.7289], ["Nb", 0.7959, 0.2533, 0.4679], ["O", 0.8207, 0.1484, 0.2968], ["O", 0.1382, 0.825, 0.7991], ["O", 0.3014, 0.0045, 0.4909], ["O", 0.3954, 0.6738, 0.8246], ["O", 0.3744, 0.3795, 0.2483], ["Nb", 0.4176, 0.5571, 0.7747], ["O", 0.0324, 0.7426, 0.6135], ["Nb", 0.0747, 0.0482, 0.6393], ["O", 0.2619, 0.4903, 0.7315], ["O", 0.0064, 0.6649, 0.3961], ["O", 0.501, 0.1543, 0.5887], ["Nb", 0.2684, 0.979, 0.7518], ["O", 0.9289, 0.6424, 0.8726], ["O", 0.5003, 0.5557, 0.5227], ["Nb", 0.6943, 0.7063, 0.374], ["O", 0.2707, 0.4504, 0.4568], ["O", 0.5019, 0.614, 0.3329], ["O", 0.5719, 0.9536, 0.3595], ["Nb", 0.9727, 0.3319, 0.3201], ["O", 0.7974, 0.6107, 0.5396], ["O", 0.5133, 0.3922, 0.602], ["O", 0.5522, 0.3417, 0.7075], ["O", 0.9406, 0.4789, 0.2938], ["O", 0.3461, 0.7076, 0.4425], ["Nb", 0.2162, 0.2628, 0.2958], ["Nb", 0.1569, 0.4235, 0.5317], ["Ti", 0.104, 0.526, 0.7131], ["O", 0.3047, 0.6205, 0.5498], ["Ti", 0.266, 0.7438, 0.8191], ["O", 0.0916, 0.3231, 0.2639], ["Nb", 0.5032, 0.7934, 0.2897], ["O", 0.8159, 0.1813, 0.5442], ["O", 0.2595, 0.2013, 0.6731], ["O", 0.0191, 0.4083, 0.5849], ["O", 0.329, 0.7005, 0.3326], ["O", 0.9954, 0.0828, 0.4738], ["O", 0.527, 0.9032, 0.521], ["O", 0.318, 0.8737, 0.5811], ["O", 0.343, 0.1459, 0.7902], ["O", 0.0957, 0.8146, 0.2852], ["O", 0.7519, 0.456, 0.7835], ["O", 0.9647, 0.3652, 0.6909], ["O", 0.7507, 0.5918, 0.6623], ["O", 0.0057, 0.6304, 0.7139], ["O", 0.2708, 0.373, 0.8354], ["O", 0.1257, 0.4478, 0.3699], ["O", 0.756, 0.984, 0.6061], ["O", 0.1833, 0.0916, 0.2848], ["O", 0.9736, 0.9912, 0.5646], ["O", 0.2365, 0.1756, 0.4508], ["O", 0.3828, 0.8904, 0.7695], ["O", 0.5545, 0.2968, 0.8725], ["Nb", 0.4333, 0.2295, 0.6496], ["Nb", 0.4571, 0.035, 0.5285], ["O", 0.7605, 0.0511, 0.4507], ["Nb", 0.9654, 0.6542, 0.3226], ["O", 0.1189, 0.9353, 0.6987], ["O", 0.5966, 0.6955, 0.6194], ["O", 0.2014, 0.6317, 0.654], ["Nb", 0.6825, 0.8593, 0.6649], ["O", 0.8882, 0.883, 0.6653], ["Nb", 0.473, 0.7173, 0.498], ["Nb", 0.8174, 0.0009, 0.5228], ["O", 0.8372, 0.4379, 0.4685], ["O", 0.031, 0.1787, 0.3587], ["O", 0.7132, 0.1809, 0.6633], ["Nb", 0.5991, 0.0493, 0.7152], ["Ti", 0.6765, 0.5523, 0.7344], ["Nb", 0.1335, 0.2606, 0.4262], ["Nb", 0.6265, 0.5724, 0.5749], ["Nb", 0.1721, 0.7012, 0.5855], ["O", 0.4138, 0.0594, 0.691], ["Ti", 0.8949, 0.2469, 0.628], ["Nb", 0.342, 0.5764, 0.3849], ["O", 0.6969, 0.8132, 0.5133], ["O", 0.0228, 0.8476, 0.4824], ["O", 0.2542, 0.7831, 0.8906], ["Nb", 0.1343, 0.0326, 0.5075], ["O", 0.2127, 0.0616, 0.5845], ["O", 0.1034, 0.5747, 0.7968], ["O", 0.5173, 0.4577, 0.7908], ["O", 0.8471, 0.7098, 0.7588], ["O", 0.6953, 0.8541, 0.3043], ["H", 0.1339, 0.9183, 0.2842], ["H", 0.4118, 0.3471, 0.2191], ["H", 0.5844, 0.0392, 0.253], ["H", 0.4184, 0.5687, 0.2345], ["H", 0.563, 0.2335, 0.8982], ["H", 0.1713, 0.7863, 0.9021], ["H", 0.2735, 0.2904, 0.8219], ["H", 0.3102, 0.3878, 0.8728]]}, "structure_after_r2scan": {"lattice_angstrom": [[10.97, 0.0, 0.0], [-5.485, 9.5, 0.0], [0.0, 0.0, 23.89]], "sites_fractional": [["W", 0.2562, 0.6494, 0.0591], ["S", 0.9223, 0.3153, 0.9935], ["S", 0.9224, 0.3152, 0.1251], ["W", 0.4223, 0.9818, 0.0591], ["S", 0.0885, 0.6482, 0.9941], ["S", 0.0894, 0.6485, 0.1252], ["W", 0.2551, 0.1484, 0.0598], ["S", 0.9232, 0.8164, 0.9938], ["S", 0.9223, 0.8147, 0.1253], ["W", 0.423, 0.4828, 0.0592], ["S", 0.0889, 0.1482, 0.9938], ["S", 0.089, 0.1494, 0.1256], ["W", 0.5894, 0.8153, 0.0596], ["S", 0.256, 0.4824, 0.9933], ["S", 0.2553, 0.4821, 0.1244], ["W", 0.5903, 0.3158, 0.0589], ["S", 0.2555, 0.9831, 0.9941], ["S", 0.2561, 0.9818, 0.1254], ["W", 0.7565, 0.6486, 0.0589], ["S", 0.4216, 0.315, 0.994], ["S", 0.4239, 0.3157, 0.1243], ["W", 0.9226, 0.982, 0.0598], ["S", 0.5897, 0.6492, 0.9933], ["S", 0.5907, 0.6485, 0.1246], ["W", 0.7561, 0.1485, 0.0593], ["S", 0.424, 0.8156, 0.9937], ["S", 0.422, 0.8157, 0.1246], ["W", 0.9223, 0.4817, 0.0594], ["S", 0.5894, 0.1484, 0.9934], ["S", 0.5893, 0.1488, 0.1247], ["W", 0.0892, 0.8155, 0.0596], ["S", 0.7565, 0.4821, 0.9931], ["S", 0.756, 0.4821, 0.1249], ["W", 0.0888, 0.3151, 0.0592], ["S", 0.7562, 0.9817, 0.9939], ["S", 0.7557, 0.9821, 0.1255], ["O", 0.435, 0.6553, 0.2261], ["Nb", 0.7296, 0.0224, 0.3656], ["O", 0.9819, 0.1775, 0.6452], ["O", 0.8069, 0.242, 0.3889], ["O", 0.7391, 0.6251, 0.4268], ["Ti", 0.9304, 0.748, 0.6798], ["Nb", 0.9348, 0.6359, 0.8039], ["O", 0.7872, 0.8869, 0.3957], ["O", 0.0541, 0.645, 0.514], ["O", 0.6017, 0.1796, 0.7785], ["Nb", 0.8995, 0.6435, 0.4751], ["O", 0.5139, 0.6661, 0.4255], ["O", 0.718, 0.0009, 0.731], ["O", 0.1678, 0.2813, 0.5528], ["O", 0.2734, 0.3548, 0.3615], ["O", 0.5079, 0.9369, 0.2457], ["O", 0.9957, 0.3242, 0.4735], ["O", 0.5041, 0.8845, 0.6723], ["O", 0.5787, 0.1725, 0.4798], ["Ti", 0.5463, 0.3029, 0.7993], ["O", 0.7863, 0.6571, 0.3181], ["O", 0.575, 0.6815, 0.7324], ["Nb", 0.7736, 0.2517, 0.4695], ["O", 0.7866, 0.1396, 0.2978], ["O", 0.1334, 0.8441, 0.7999], ["O", 0.2804, 0.0114, 0.4885], ["O", 0.3969, 0.7024, 0.8245], ["O", 0.3427, 0.3729, 0.2437], ["Nb", 0.4115, 0.5739, 0.7796], ["O", 0.0159, 0.7407, 0.6155], ["Nb", 0.0588, 0.0572, 0.6362], ["O", 0.2554, 0.5048, 0.7367], ["O", 0.9851, 0.6626, 0.3958], ["O", 0.4732, 0.1569, 0.5878], ["Nb", 0.2591, 0.9955, 0.7506], ["O", 0.9354, 0.6632, 0.875], ["O", 0.4679, 0.5523, 0.5219], ["Nb", 0.6762, 0.7033, 0.3733], ["O", 0.2481, 0.4417, 0.4555], ["O", 0.4885, 0.6024, 0.3315], ["O", 0.5444, 0.9367, 0.3615], ["Nb", 0.9435, 0.3232, 0.3187], ["O", 0.7837, 0.6234, 0.5385], ["O", 0.519, 0.4086, 0.6009], ["O", 0.5447, 0.3592, 0.7095], ["O", 0.9179, 0.4752, 0.2943], ["O", 0.3172, 0.6966, 0.4392], ["Nb", 0.1879, 0.2554, 0.2922], ["Nb", 0.1434, 0.4198, 0.5297], ["Ti", 0.0983, 0.5408, 0.7156], ["O", 0.2829, 0.6208, 0.5481], ["Ti", 0.2633, 0.7677, 0.8205], ["O", 0.0608, 0.3149, 0.2623], ["Nb", 0.4867, 0.7803, 0.2864], ["O", 0.7981, 0.1834, 0.5454], ["O", 0.2521, 0.2145, 0.6657], ["O", 0.0116, 0.4215, 0.5832], ["O", 0.3083, 0.6781, 0.3278], ["O", 0.966, 0.0824, 0.4712], ["O", 0.5013, 0.9032, 0.5171], ["O", 0.2967, 0.8715, 0.5793], ["O", 0.3389, 0.1615, 0.7893], ["O", 0.0872, 0.8125, 0.2842], ["O", 0.7463, 0.4728, 0.7867], ["O", 0.955, 0.3804, 0.6915], ["O", 0.7455, 0.6053, 0.6671], ["O", 0.0051, 0.6484, 0.7171], ["O", 0.2811, 0.4241, 0.8508], ["O", 0.093, 0.4286, 0.3712], ["O", 0.7227, 0.9714, 0.6046], ["O", 0.1599, 0.0863, 0.2819], ["O", 0.9476, 0.9969, 0.5626], ["O", 0.209, 0.1768, 0.447], ["O", 0.3757, 0.9092, 0.7684], ["O", 0.5486, 0.2984, 0.874], ["Nb", 0.4312, 0.2481, 0.6501], ["Nb", 0.4303, 0.0361, 0.5279], ["O", 0.7296, 0.0455, 0.4528], ["Nb", 0.9518, 0.6543, 0.3214], ["O", 0.1074, 0.9517, 0.6978], ["O", 0.5769, 0.693, 0.6224], ["O", 0.1898, 0.6342, 0.6544], ["Nb", 0.6621, 0.8607, 0.6673], ["O", 0.8757, 0.8923, 0.6635], ["Nb", 0.4447, 0.717, 0.4948], ["Nb", 0.7871, 0.9961, 0.5241], ["O", 0.8179, 0.4375, 0.4704], ["O", 0.0035, 0.1671, 0.3551], ["O", 0.698, 0.1902, 0.661], ["Nb", 0.5896, 0.0622, 0.7158], ["Ti", 0.6705, 0.5671, 0.7377], ["Nb", 0.0981, 0.2541, 0.4229], ["Nb", 0.6087, 0.5871, 0.5698], ["Nb", 0.1509, 0.6981, 0.5853], ["O", 0.406, 0.0755, 0.6907], ["Ti", 0.8852, 0.2667, 0.6289], ["Nb", 0.3265, 0.5633, 0.3824], ["O", 0.6685, 0.8039, 0.5154], ["O", 1.0, 0.8514, 0.479], ["O", 0.2639, 0.8183, 0.8918], ["Nb", 0.1065, 0.0342, 0.5043], ["O", 0.1779, 0.0446, 0.5814], ["O", 0.102, 0.5946, 0.8], ["O", 0.5088, 0.4705, 0.7947], ["O", 0.8439, 0.7264, 0.7611], ["O", 0.6776, 0.8479, 0.3048], ["H", 0.1179, 0.9147, 0.2831], ["H", 0.3859, 0.3394, 0.217], ["H", 0.5881, 0.031, 0.2503], ["H", 0.4047, 0.5549, 0.2307], ["H", 0.5625, 0.2362, 0.8985], ["H", 0.1774, 0.8158, 0.9029], ["H", 0.2928, 0.3429, 0.8546], ["H", 0.2818, 0.4595, 0.8882]]}, "definitions": "The barrier for holes is the channel's valence edge less the insulator's, and that for electrons is the insulator's conduction edge less the channel's. By our own rule, the glass's valence edge passes over one filled level for every 20 anions, which in oxides usually puts it 0.2 to 0.7 eV under the highest, and with nitrogen can put it further. Its conduction edge passes over up to as many empty levels that are spread over fewer than ten atoms.", "run_times": ["r²SCAN and HSE06 on the channel in our DFT code, 2 runs (3 to 12 atoms): 22 to 28 s each on 16 vCPUs (AMD EPYC, Intel Xeon).", "melt, quench and vibrations of the glass with PET-MAD, 6 runs (102 atoms): 1,759 to 2,333 s each on 4 vCPUs (AMD EPYC).", "r²SCAN relaxation of the glass in our DFT code, 6 runs (102 atoms): 398 to 823 s each on 16 vCPUs (AMD EPYC).", "levels of the glass in our DFT code, once with HSE06 and twice with dielectric-dependent PBE0, 6 runs (102 atoms): 441 to 710 s each on 16 vCPUs (AMD EPYC).", "melt and quench of the film with PET-MAD, 16 runs (114 atoms): 836 to 2,286 s each on 4 vCPUs (AMD EPYC, Intel Xeon).", "relaxation of the sheet on the film with PET-MAD and D3, 16 runs (150 atoms): 235 to 990 s each on 4 vCPUs (AMD EPYC, Intel Xeon).", "r²SCAN+rVV10 relaxation of the stack in our DFT code, 16 runs (150 atoms): 60 to 110 s each on 16 vCPUs (AMD EPYC)."]}